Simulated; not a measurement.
{"formula": "Sc5CoPt2In2", "space_group": "P4/mbm", "property": "Bader charges", "method": {"name": "r²SCAN, with Bader's analysis of the density", "program": "our DFT code", "known_error": "In our tests on over 100 crystals, our DFT code's and VASP's mean charges of an element differed by 0.01 e in the median, and by about 0.3 e at most, in perchlorates, where our DFT code's match a calculation with all the electrons."}, "notes": ["Sites are numbered by element in the order of the structure's list, and are given only where an element's atoms differ by 0.05 e or more.", "A Bader charge is not an oxidation state: in a salt it's usually smaller, and in an alloy it also counts how the atoms share the space.", "Our own script averages the atoms' charges, and gives any maximum of the density on a bond between two like atoms of a non-metal or metalloid to those atoms.", "Electrons between the atoms, as in an electride, count as an atom's unless the density has a maximum there.", "The values leave out spin–orbit coupling.", "The remaining notes are on the crystal's structure and ground state.", "r²SCAN puts the magnetic metals Cr, Fe and Co too low in energy beside many of their compounds, so one that has been made can seem unstable, most of all where that element is among its competing phases.", "r²SCAN can give a metal moments that are too large, or that the real one lacks, and can choose the wrong order."], "caution": "The crystal's structure or ground state is in some doubt; see the notes after the results.", "structure": {"cell": {"a": 11.135, "c": 3.253}, "sites": [["Sc", "2c", 0, 0.5, 0.5], ["Sc", "8j", 0.0638, 0.1877, 0.5], ["Co", "2a", 0, 0, 0], ["Pt", "4g", 0.3656, 0.8656, 0], ["In", "4g", 0.1746, 0.6746, 0]], "relaxed_in": "r²SCAN", "starting_structure": "a calculated one from the Alexandria database"}, "values": {"mean_charges_e": {"Sc": 1.46, "Co": -2.21, "Pt": -1.93, "In": -0.63}, "charges_of_unlike_sites_e": {"Sc1": 1.58, "Sc2": 1.44}, "mean_basin_volumes_Å3": {"Sc": 12.0, "Co": 27.8, "Pt": 27.5, "In": 29.3}}, "ground_state": {"method": "r²SCAN", "program": "our DFT code", "energy_above_hull_meV_per_atom": 127, "magnetic_order": "antiferromagnetic", "kind_of_order_is_decided_in_this_method": false}, "notes_on_the_results": {"notes": ["The remaining notes are on the crystal's structure and ground state.", "The magnetic order is undecided, since the lowest states are too close to rank with confidence."]}, "run_times": {"this_property": ["Our DFT code, r²SCAN single point with Bader charges (20 atoms, 256 k-points, spin-polarised): 2.9 min on 16 vCPUs (Intel Xeon)."]}}